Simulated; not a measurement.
{"formula": "Ba3ZnPtO6", "space_group": "R-3c", "property": "point defect", "of": {"defect": "F on O's site"}, "method": {"name": "HSE06 supercell at one k-point, with the atoms held where r²SCAN left them after a search in PBEsol, and corrected for its size", "program": "VASP 6.6.1, with our DFT code for the band gap and the permittivities, and pydefect 0.10.1 for the correction"}, "notes": ["Charges from +1 to −1 were calculated, in a supercell of 66 atoms whose images lie 10.1 Å apart. There, at one mean-value k-point, away from Γ, VASP relaxed twelve defect structures with PBEsol, and then, with r²SCAN, the best at each charge that the defect held. A relaxation stops, often at its first step in the second functional, once it is predicted to gain under 4 meV more in the first or 8 meV in the second, and that gain is counted. One that runs out of steps may have up to 50 meV left. The size correction (after Kumagai and Oba) uses a static permittivity of 15.1 to 15.2 by axis.", "Only the nearest neighbours are listed, so longer bonds may be left out.", "In such a compound of Pt, HSE06's gap may be too wide as well as too narrow, and the levels' depths err with it.", "The remaining notes are on the crystal's structure and ground state.", "In our tests on compounds of Rh, Ir, Pd, Pt or Au with oxygen or a halogen, the gap in r²SCAN was typically 30 to 50% narrower than HSE06's, which may itself be too wide.", "With spin–orbit coupling a gap in r²SCAN is usually too narrow, so it needn't be nearer the real one than the gap without."], "values": {"host_band_gap_eV": 4.31, "stable_charges": [1, 0, -1], "transition_levels": [{"charges": "+1/0", "above_valence_band_eV": 2.06, "below_conduction_band_eV": 2.25}, {"charges": "0/-1", "above_valence_band_eV": 2.39, "below_conduction_band_eV": 1.93}]}, "structure": {"cell": {"a": 10.118, "c": 11.49}, "sites": [["Ba", "18e", 0.3621, 0, 0.25], ["Zn", "6a", 0, 0, 0.25], ["Pt", "6b", 0, 0, 0], ["O", "36f", 0.0161, 0.1619, 0.3856]], "relaxed_in": "r²SCAN", "starting_structure": "a guess, made by putting other elements into another crystal's structure, and relaxing or resizing it with learned potentials"}, "ground_state": {"method": "r²SCAN", "program": "our DFT code", "energy_above_hull_meV_per_atom": 0, "magnetic_order": "none"}, "notes_on_the_results": {"notes": ["VASP then ran HSE06 on three of the defect's structures and on the perfect cell, with the atoms held. Those are the states that were stable in r²SCAN or might become so, and the hybrid hasn't tested any other charge. The valence-band top is the perfect cell's highest level, moved by r²SCAN's step from its k-point to the true top, and the gap of 4.3 eV is HSE06's by our DFT code. These values leave out spin–orbit coupling, which narrows the ground state's gap by 0.10 eV.", "As the Fermi level rises through the gap, the defect's charge goes from +1 to 0, then −1. (+1/0) lies 2.06 eV above the valence-band top and 2.25 eV below the conduction-band bottom. (0/−1) lies 2.39 eV above the valence-band top and 1.93 eV below the conduction-band bottom.", "Counting from the valence-band top, the study from r²SCAN's energies, in the same gap, has (+1/0) at 2.12 eV; (0/−1) at 2.51 eV.", "At a charge of +1, it has 1 Pt at 2.13 Å, 4 Ba at 2.64 to 2.89 Å and 1 Zn at 2.68 Å, where O had 1 Pt at 2.04 Å, 1 Zn at 2.21 Å and 4 Ba at 2.62 to 2.85 Å. At a charge of 0, with one unpaired electron and 88% of the atoms' spin on one Pt and one O, it has 4 Ba at 2.46 to 3.00 Å, 1 Pt at 2.52 Å and 1 Zn at 2.78 Å, where O had 1 Pt at 2.04 Å, 1 Zn at 2.21 Å and 4 Ba at 2.62 to 2.85 Å, and lies 0.5 Å off the site. At a charge of −1, it has 3 Ba at 2.37 to 2.60 Å, 1 Pt at 2.73 Å and 1 O at 2.81 Å, where O had 1 Pt at 2.04 Å, 1 Zn at 2.21 Å and 4 Ba at 2.62 to 2.85 Å (of which 1 Ba is now 3.26 Å away and 1 Zn is now 3.09 Å away), and lies 1.0 Å off the site."], "on_the_method": {"known_error": "Twenty donors' levels were 0.13 eV from measured ones on average, but the eight deeper than 0.1 eV were 0.3 off and the worst 1.2."}}, "run_times": {"this_property": ["Our DFT code, r²SCAN single point (22 atoms, 32 k-points): 15 s on 4 vCPUs (Intel Xeon).", "Our DFT code, HSE06 single point with band energies (22 atoms, 3×3×3 k-mesh, bands at 1 k-point): 57 s on 16 vCPUs (Intel Xeon).", "Our DFT code, r²SCAN single point with band energies (22 atoms, 54 k-points, bands at 4 k-points): 23 s on 4 vCPUs (Intel Xeon).", "Our DFT code, r²SCAN DFPT Γ-point phonons, permittivity and Born charges with their ground state (22 atoms, 32 k-points, further k-points of its own for the field's response): 36 s on 16 vCPUs (AMD EPYC).", "pydefect, finite-size charge corrections, 13 runs: 2 to 3 s each on 4 vCPUs, summing to 33 s.", "Its runs, timed or not, include those on the perfect crystal, and the semilocal search for the defect's structures."]}}